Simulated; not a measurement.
{"formula": "CsErZnSe3", "space_group": "Cmcm", "property": "shifts of the vibrations at Γ with pressure", "method": {"name": "harmonic modes at Γ, from force constants by displacements in r²SCAN+rVV10, in cells with 2% less and more volume, with the shape and atoms relaxed", "program": "Our DFT code, with our own scripts for the modes and their slopes", "known_error": "In our tests on 14 insulators without moments, half of 62 measured slopes, all under 10 cm⁻¹ per GPa, were met within 0.4, and nine in ten within 1.1."}, "notes": ["A Grüneisen parameter is −d ln ν/d ln V, and a slope is that times the frequency over the bulk modulus, both at zero pressure and 0 K.", "Under 50 cm⁻¹ neither a Grüneisen parameter nor a slope counts as a value, since a small error in the forces can change them much.", "In our tests, two codes' Grüneisen parameters differed by up to 0.15 for lines above 170 cm⁻¹, and mostly by up to 0.4 for those from 90 to 150, and none under 90 was compared. For a line near 90 cm⁻¹ that pressure softens fast, they were −5.9 and −4.4.", "Polar modes are taken at their transverse frequencies.", "Our tests of these vibrations against measurement had no crystal with a partly filled 4f shell in the core.", "The remaining notes are on the crystal's structure and ground state.", "Er is calculated as trivalent, with its 4f electrons held in the core, so their moment and levels are left out. Its PAW file is pslibrary's, regenerated with an added f projector that was set by agreement with VASP.", "The gap in r²SCAN+rVV10 is usually too narrow, but the 4f levels that are left out, above all Pr's and Tb's, can really lie inside a wide gap, and make the real one narrower still."], "values": {"highest_mode_slope_cm-1_per_GPa": 3.1, "highest_mode_gruneisen_parameter": 0.38, "least_gruneisen_parameter_of_modes_from_50_cm-1": 0.38, "modes": [{"frequency_cm-1": 38, "symmetry": "B1u", "allowed_in": "infrared", "gruneisen_parameter": null, "slope_cm-1_per_GPa": null, "kinetic_energy_and_motion": "Cs 41%, Er 33%, Se 25%"}, {"frequency_cm-1": 47, "symmetry": "B1g", "allowed_in": "Raman", "gruneisen_parameter": null, "slope_cm-1_per_GPa": null, "kinetic_energy_and_motion": "Cs 89%"}, {"frequency_cm-1": 52, "symmetry": "Ag", "allowed_in": "Raman", "gruneisen_parameter": 2.1, "slope_cm-1_per_GPa": 3.7, "kinetic_energy_and_motion": "Cs 51%, Se 27%, Zn 22%"}, {"frequency_cm-1": 52, "symmetry": "Au", "allowed_in": "neither Raman nor infrared", "gruneisen_parameter": 0.6, "slope_cm-1_per_GPa": 1.1, "kinetic_energy_and_motion": "Er 63%, Se 37%"}, {"frequency_cm-1": 53, "symmetry": "B3g", "allowed_in": "Raman", "gruneisen_parameter": 2.8, "slope_cm-1_per_GPa": 5.1, "kinetic_energy_and_motion": "Cs 99%"}, {"frequency_cm-1": 57, "symmetry": "B3u", "allowed_in": "infrared", "gruneisen_parameter": 2.9, "slope_cm-1_per_GPa": 5.7, "kinetic_energy_and_motion": "Cs 75%, Er 17%"}, {"frequency_cm-1": 63, "symmetry": "B1u", "allowed_in": "infrared", "gruneisen_parameter": 2.6, "slope_cm-1_per_GPa": 5.7, "kinetic_energy_and_motion": "Cs 37%, Er 34%, Se 27%"}, {"frequency_cm-1": 76, "symmetry": "B2u", "allowed_in": "infrared", "gruneisen_parameter": 1.9, "slope_cm-1_per_GPa": 4.9, "kinetic_energy_and_motion": "Cs 44%, Er 29%, Se 20%"}, {"frequency_cm-1": 77, "symmetry": "B1g", "allowed_in": "Raman", "gruneisen_parameter": 1.1, "slope_cm-1_per_GPa": 3.0, "kinetic_energy_and_motion": "Zn 52%, Se 38%"}, {"frequency_cm-1": 81, "symmetry": "Ag", "allowed_in": "Raman", "gruneisen_parameter": 2.2, "slope_cm-1_per_GPa": 6.3, "kinetic_energy_and_motion": "Cs 48%, Se 31%, Zn 21%"}, {"frequency_cm-1": 83, "symmetry": "B3u", "allowed_in": "infrared", "gruneisen_parameter": 0.5, "slope_cm-1_per_GPa": 1.6, "kinetic_energy_and_motion": "Zn 44%, Se 32%, Er 22%"}, {"frequency_cm-1": 84, "symmetry": "B2u", "allowed_in": "infrared", "gruneisen_parameter": 2.0, "slope_cm-1_per_GPa": 5.8, "kinetic_energy_and_motion": "Se 34%, Cs 33%, Zn 27%"}, {"frequency_cm-1": 87, "symmetry": "B3g", "allowed_in": "Raman", "gruneisen_parameter": 0.8, "slope_cm-1_per_GPa": 2.4, "kinetic_energy_and_motion": "Se 64%, Zn 36%"}, {"frequency_cm-1": 97, "symmetry": "B1u", "allowed_in": "infrared", "gruneisen_parameter": 0.8, "slope_cm-1_per_GPa": 2.5, "kinetic_energy_and_motion": "Er 43%, Se 39%, Zn 17%"}, {"frequency_cm-1": 111, "symmetry": "B2u", "allowed_in": "infrared", "gruneisen_parameter": 1.2, "slope_cm-1_per_GPa": 4.8, "kinetic_energy_and_motion": "Er 80%"}, {"frequency_cm-1": 127, "symmetry": "B2g", "allowed_in": "Raman", "gruneisen_parameter": 0.7, "slope_cm-1_per_GPa": 3.1, "kinetic_energy_and_motion": "Se 100%"}, {"frequency_cm-1": 128, "symmetry": "Au", "allowed_in": "neither Raman nor infrared", "gruneisen_parameter": 0.8, "slope_cm-1_per_GPa": 3.6, "kinetic_energy_and_motion": "Se 63%, Er 37%"}, {"frequency_cm-1": 129, "symmetry": "B3u", "allowed_in": "infrared", "gruneisen_parameter": 0.8, "slope_cm-1_per_GPa": 3.5, "kinetic_energy_and_motion": "Se 62%, Er 33%"}, {"frequency_cm-1": 131, "symmetry": "B1g", "allowed_in": "Raman", "gruneisen_parameter": 0.7, "slope_cm-1_per_GPa": 3.0, "kinetic_energy_and_motion": "Se 95%"}, {"frequency_cm-1": 148, "symmetry": "B3g", "allowed_in": "Raman", "gruneisen_parameter": 0.9, "slope_cm-1_per_GPa": 4.4, "kinetic_energy_and_motion": "Se 96%"}, {"frequency_cm-1": 149, "symmetry": "B1u", "allowed_in": "infrared", "gruneisen_parameter": 0.8, "slope_cm-1_per_GPa": 4.0, "kinetic_energy_and_motion": "Se 52%, Er 38%"}, {"frequency_cm-1": 157, "symmetry": "B1g", "allowed_in": "Raman", "gruneisen_parameter": 1.1, "slope_cm-1_per_GPa": 6.0, "kinetic_energy_and_motion": "Se 60%, Zn 40%; stretches Zn–Se"}, {"frequency_cm-1": 159, "symmetry": "B3u", "allowed_in": "infrared", "gruneisen_parameter": 1.1, "slope_cm-1_per_GPa": 6.1, "kinetic_energy_and_motion": "Se 60%, Zn 40%; stretches Zn–Se"}, {"frequency_cm-1": 160, "symmetry": "Ag", "allowed_in": "Raman", "gruneisen_parameter": 0.6, "slope_cm-1_per_GPa": 3.3, "kinetic_energy_and_motion": "Se 98%"}, {"frequency_cm-1": 168, "symmetry": "B2u", "allowed_in": "infrared", "gruneisen_parameter": 0.7, "slope_cm-1_per_GPa": 4.2, "kinetic_energy_and_motion": "Se 93%"}, {"frequency_cm-1": 170, "symmetry": "B1u", "allowed_in": "infrared", "gruneisen_parameter": 1.5, "slope_cm-1_per_GPa": 8.8, "kinetic_energy_and_motion": "Se 79%, Er 19%"}, {"frequency_cm-1": 172, "symmetry": "Ag", "allowed_in": "Raman", "gruneisen_parameter": 0.72, "slope_cm-1_per_GPa": 4.3, "kinetic_energy_and_motion": "Se 86%"}, {"frequency_cm-1": 173, "symmetry": "B2u", "allowed_in": "infrared", "gruneisen_parameter": 0.49, "slope_cm-1_per_GPa": 3.0, "kinetic_energy_and_motion": "Se 57%, Er 43%"}, {"frequency_cm-1": 190, "symmetry": "B3g", "allowed_in": "Raman", "gruneisen_parameter": 0.91, "slope_cm-1_per_GPa": 6.0, "kinetic_energy_and_motion": "Se 100%"}, {"frequency_cm-1": 199, "symmetry": "Ag", "allowed_in": "Raman", "gruneisen_parameter": 0.44, "slope_cm-1_per_GPa": 3.0, "kinetic_energy_and_motion": "Se 58%, Zn 42%; stretches Zn–Se"}, {"frequency_cm-1": 222, "symmetry": "B2u", "allowed_in": "infrared", "gruneisen_parameter": 0.4, "slope_cm-1_per_GPa": 3.1, "kinetic_energy_and_motion": "Se 46%, Zn 43%; stretches Zn–Se"}, {"frequency_cm-1": 236, "symmetry": "B1u", "allowed_in": "infrared", "gruneisen_parameter": 0.4, "slope_cm-1_per_GPa": 3.3, "kinetic_energy_and_motion": "Zn 56%, Se 39%; stretches Zn–Se"}, {"frequency_cm-1": 237, "symmetry": "B3g", "allowed_in": "Raman", "gruneisen_parameter": 0.38, "slope_cm-1_per_GPa": 3.1, "kinetic_energy_and_motion": "Zn 61%, Se 38%; stretches Zn–Se"}], "bulk_modulus_GPa": 29, "percent_change_of_axes_for_1_percent_of_volume": {"a": 0.23, "b": 0.56, "c": 0.21}}, "structure": {"cell": {"a": 4.092, "b": 15.799, "c": 10.8}, "sites": [["Cs", "4c", 0, 0.2587, 0.25], ["Er", "4a", 0, 0, 0], ["Zn", "4c", 0, 0.5407, 0.25], ["Se", "4c", 0, 0.946, 0.25], ["Se", "8f", 0, 0.3817, 0.5564]], "relaxed_in": "r²SCAN+rVV10", "starting_structure": "a measured one from the Crystallography Open Database"}, "ground_state": {"method": "r²SCAN+rVV10", "program": "our DFT code", "energy_above_hull_meV_per_atom": 0, "magnetic_order_without_4f_moments": "none"}, "notes_on_the_results": {"notes": ["A separate calculation of its harmonic spectrum, by frozen waves, found no imaginary mode at its own wavevectors."]}, "run_times": {"this_property": ["Our DFT code, r²SCAN+rVV10 relaxation in a fixed cell, 6 runs (12 atoms, 120 k-points): from 11 s (1 step) to 24 s (4 steps) on 16 vCPUs (AMD EPYC), summing to 1.7 min.", "Our DFT code, r²SCAN+rVV10 finite-difference Γ-point phonons with their ground state, 3 runs (12 atoms, 81 k-points): 6.6 to 11 min each on 16 vCPUs (Intel Xeon), summing to 27 min.", "Together these used 7.6 vCPU-hours."]}}